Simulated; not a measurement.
{"formula": "Ba2Cu2FeO6", "space_group": "C2/m", "property": "plasma frequency and Fermi velocity", "method": {"name": "r²SCAN+U (U = 3 eV on Cu and 2.5 eV on Fe)", "program": "The DFT code and BoltzTraP2 26.3.1", "known_error": "In our tests on 28 metals, its plasma frequencies missed the measured ones by 13% in the median and were mostly too high, most of all in the magnets Fe and FeSn, at 1.7 and 2.6 times the measured."}, "notes": ["BoltzTraP2 interpolated the bands from 1025 irreducible k-points. The sums over the Fermi surface are at 300 K, without spin–orbit coupling. The plasma frequency is Drude's, unscreened. All electrons are taken to have one mean free path λ, which isn't calculated. Correlations that make electrons heavier are left out.", "These figures depend on the U, and this method can leave a real Mott insulator metallic.", "These are the figures of the magnetic order that is given, and can change much with that order.", "The remaining notes are on the crystal's structure and ground state.", "r²SCAN+U can choose the wrong magnetic order, or give one to a crystal that really has none.", "With a U, an order of the d orbitals can distort a crystal far more than it really does."], "caution": "The crystal's structure or ground state is in some doubt; see the notes after the results.", "structure": {"cell": {"a": 10.198, "b": 5.725, "c": 6.695, "beta": 128.44}, "sites": [["Ba", "4i", 0.236, 0, 0.6752], ["Cu", "4i", 0.4047, 0, 0.249], ["Fe", "2a", 0, 0, 0], ["O", "4i", 0.2407, 0, 0.2824], ["O", "8j", 0.0165, 0.2374, 0.8007]], "relaxed_in": "r²SCAN+U (U = 3 eV on Cu and 2.5 eV on Fe)", "starting_structure": "a calculated one from the Alexandria database"}, "values": {"plasma_frequency_eV": 1.55, "rms_fermi_velocity_1e5_m_per_s": 2.4, "resistivity_times_mean_free_path_1e-16_ohm_m2": 52.5, "lowest_plasma_frequency_eV": 0.91, "highest_plasma_frequency_eV": 1.84, "resistivity_times_mean_free_path_along_best_axis_1e-16_ohm_m2": 38.2, "resistivity_times_mean_free_path_along_worst_axis_1e-16_ohm_m2": 169, "spin_polarisation_of_current_percent": 100}, "ground_state": {"method": "r²SCAN+U", "program": "dft", "energy_above_hull_meV_per_atom": 148, "magnetic_order": "ferrimagnetic"}, "notes_on_the_results": {"notes": ["The plasma frequency is 1.84 eV at 4° from a, 1.71 along b and 0.91 at 4° from the normal to the ab plane, with a root mean square of 1.55.", "The resistivity times λ is 38.2 × 10⁻¹⁶ Ω m² at 2° from a, 39.9 along b and 169 at 2° from the normal to the ab plane, with a harmonic mean of 52.5.", "The mean plasma frequency is 1.55 eV for the majority spin and 0.00 eV for the minority spin, which add in squares. In these sums the two spins have 0.22 and 0.00 states per eV and atom. With one relaxation time, the current's spin polarisation is 100%, in favour of the majority spin.", "The remaining notes are on the crystal's structure and ground state.", "The crystal's relaxation began in space group R-3m with 11 atoms in the primitive cell, and didn't keep that symmetry.", "The crystal comes out as a metal with its U, which suits insulators: a U favours moments, and an order of charges or orbitals that would open a gap can be missed."]}, "run_times": {"this_property": ["r²SCAN+U single point with band energies, 6 runs (11 atoms, 600 k-points, spin-polarised): from 31 s (bands at 368 k-points) to 42 s (bands at 512 k-points) on 16 vCPUs (AMD EPYC), summing to 3.5 min.", "BoltzTraP2, band interpolation and Boltzmann transport, 3 runs (11 atoms, 7 bands): from 4 s (150 irreducible k-points) to 6 s (1,025 irreducible k-points) on 4 vCPUs (AMD EPYC), summing to 15 s.", "Together these used 56 vCPU-minutes."]}}